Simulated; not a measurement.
{"subject": "ZnTe with Cu on 6.25% of the Zn sites (1.1×10²¹ cm⁻³)", "series": ["Dopants on 6.25% of the Zn sites of ZnTe (1.1×10²¹ cm⁻³)", "Cu on Zn in ZnTe"], "host": {"name": "ZnTe", "space_group": "F-43m", "conventional_vectors_ang": {"a": [6.081, 0.0, 0.0], "b": [0.0, 6.081, 0.0], "c": [0.0, 0.0, 6.081]}, "about": "Its lattice was relaxed beforehand in our DFT code, with r²SCAN+rVV10.", "conduction_edge_at": "Γ", "valence_edge_at": "Γ"}, "cell": {"about": "One neutral dopant in a periodic cell with the undoped lattice, so the dopants form an ordered array, all of them substitutional, with no pairs, clusters or compensating defects. It doesn't show whether so much can be dissolved, or how much of it would be active in a real sample. In particular, one neutral dopant can't form a negative DX centre by taking another's electron.", "formula": "Zn15Te16Cu", "nearest_dopants_apart_ang": 10.5, "vectors_ang": [[-6.081, 6.081, 6.081], [6.081, -6.081, 6.081], [6.081, 6.081, -6.081]]}, "structure": {"method": "r²SCAN in VASP 6.6.1 (our patched build), on a k-mesh of 3×3×3, through Γ, with our own optimiser. PBEsol first relaxed 6 starts with no symmetry in a cell of 64 atoms: the dopant on its site, with its neighbours moved out or in, with a bond broken in either of two ways, and shaken. r²SCAN then relaxed the lowest few there, each with the symmetry that it nearly had, and the best once more with no symmetry and a bond stretched. The lowest, and up to three others that might be lower at this concentration, were then relaxed in this cell. A form with less symmetry is taken only if it's lower by about 0.03 eV. In r²SCAN, a dopant whose valence differs from the replaced atom's began with a moment, and unless one is given lost it, or was lower without it. A hybrid's own relaxation, which wasn't run, might trap a carrier that this leaves free.", "site": "Zn site, beside 4 Te", "point_group": "-43m", "keeps_the_site's_symmetry": true, "dopant's_move_ang": 0.0, "bonds_ang": ["Te 2.563", "Te 2.563", "Te 2.563", "Te 2.563"], "the_replaced_atom's_bonds_ang": ["Te 2.633", "Te 2.633", "Te 2.633", "Te 2.633"], "atoms_near_the_dopant_ang": ["Cu 0.000 0.000 0.000", "Te 1.480 -1.480 -1.480", "Te -1.480 1.480 -1.480", "Te -1.480 -1.480 1.480", "Te 1.479 1.480 1.480"]}, "lattice_strain": {"method": "r²SCAN in VASP 6.6.1 (our patched build): the doped cell's stress, less the undoped cell's and corrected for the plane waves' cutoff and the forces left on its atoms, over the host's stiffness. This is the strain that would free the cell, to first order, averaged over the dopant's orientations. It includes the free carriers' own effect. The bands below are at the undoped lattice, and the gap's further change is the undoped host's under this strain, in r²SCAN.", "known_error": "Against measured lattices, for 17 dopants in Si, Ge, diamond, GaAs, GaSb and two oxides, the median error in the strain over the dopants' density was 0.25 Å³, or 9%, with every sign right, which passed our check. In those oxides, Nb's in SrTiO₃ was 1% too large, and Sn's in In₂O₃ 37% too small. It has no layered host.", "mean_linear_strain_percent": -0.339, "linear_strain_over_the_dopants'_density_ang3": -3.05, "gap's_further_change_eV": 0.052}, "bands": {"method": "Each method is a self-consistent run in VASP 6.6.1 (our patched build) on the structure above, with a Gaussian smearing of 0.08 eV and no spin–orbit coupling. Our own script unfolds its orbitals by projecting them on the host's Bloch states. A doped cell's band edge is where most of the weight of the host's edge state has gone, so the dopant's own states may lie in the gap beyond it. Where the dopant splits degenerate states, an edge or valley is the mean of those that fold onto one k-point of the cell. Changes are from the same cell with no dopant, and an edge's own shift is against the mean potential at the cores of the host's atoms beyond the dopant's neighbours. A share on an atom is that of the weight within all the atoms' spheres. Carriers count as free where over half of their orbital (or 35%, if that gives a whole number of them) lies on the host's few states nearest the edge, or nearly all on its nearest dozen, and the edge itself holds some. Two filled orbitals that share one such state evenly count as one. The plane waves reach 430 eV, with the PAW files Cu_GW, Te_GW and Zn_GW. The undoped host's Fermi surface for that many carriers comes from fine k-meshes of its primitive cell, in the same method, at 0 K, and gives the rigid bands' values. The unfolded band's shift and slope at 4 pairs of k-points then give the values with the dopant, and those with the same carriers in a uniform background in its place. Those points lie away from the array's Bragg planes, on HSE06's surface for the nearest of 0.5, 1, 2 or 3 carriers in the cell. An ordered array also slows an orbital just by mixing in the host's states that it folds nearby, as a random alloy wouldn't. So the slope is divided by that which the same mixture of up to 14 of the nearest would have in the rigid bands. The Fermi level and the edges keep the array's repulsion between those states, except among nearly level ones, whose mean is taken. The optical mass is ne²/ε₀ωp², with ωp unscreened, so a measured plasma edge lies lower by about √ε∞. It has no enhancement by phonons. None of these functionals has the carriers' dynamical screening, which narrows a real doped crystal's gap, and only the hybrid has part of their exchange. The absorption edge is the lowest vertical transition that the carriers don't block, whether or not it's allowed, with no excitons or band tails. The band that holds no carriers is taken to shift as its edge does. The array folds host states near the valence edge onto each other, and the dopant's self-consistent potential mixes them. The scattering potential is the root-mean-square matrix element between those that first become nearly level, about 0.23 eV from the edge and 0.73 Å⁻¹ apart, times the cell's volume. Where a second band is nearly level at the same wavevector, the mean includes the element with it too, which may be zero by symmetry. In the Born approximation the rate of scattering between them goes as its square. It isn't a mobility, and says nothing of scattering between other states. It's left out where the dopant mixes them strongly with further levels. Levels are from the doped cell's valence edge, and their ranges are over the k-points that were run. The dopant's own are the states with over a quarter of their weight on it, within the energies that were looked at.", "known_error": "The masses missed our check against measured plasma energies: for 10 pairs of host and dopant, HSE06's median error was 32%, and the meta-GGAs' 19 to 34%. In HSE06, Mo in In₂O₃ got no mass, and counts as a miss. P in Ge was within 1%, Sn in In₂O₃ about 10% too light, C in GaAs 45% too heavy, and Nb in SrTiO₃ 65% too light. Two labs' masses for Al in ZnO themselves differ by a factor of 1.8. The rise of the absorption edge, or of the Fermi level over the valence edge, missed our check: for 10 donors in oxides and GaN, HSE06's was always above the measured one, by a median of 0.24 eV, or 82%, and the meta-GGAs' by 0.23 to 0.29 eV. It had the right order in 39 of the 41 pairs of one lab's samples that differ by over 0.05 eV. The gap's narrowing by carriers missed our check: for Si in β-Ga₂O₃ and Zn in GaAs, HSE06 gave only about 12% of that inferred from measurements, and the meta-GGAs about 5%. In our tests on F in ZnO and Al in Si, a cutoff of 620 eV with finer grids moved the meta-GGAs' change of gap, Fermi level and mass by at most 1%. For Al in 54 atoms of Si, a finer k-mesh moved HSE06's by 3%, 1% and under 1%. The array's shape matters. For 147 dopants in two shapes of cell, scaled to one concentration, r²SCAN's change of gap differed by a median of 0.012 eV (28% of it), and for one in ten by over 0.04 eV, or more than its own size. Between two shapes of cell, for 120 donors and acceptors in r²SCAN, the dopant's effect on the Fermi level differed by a median of 0.006 eV (2% of its depth), and for one in ten by over 0.04 eV (9%). Its effect on the mass differed by under 4% of the mass for nine in ten. ", "HSE06, a screened hybrid": {"k_mesh": "2×2×2, shifted off Γ", "spin": "It was run without spin.", "outcome": "Each dopant gives 1 free hole to the host's valence band, or 1.1×10²¹ cm⁻³.", "undoped_gap_eV": 2.283, "gap_change_eV": -0.117, "conduction_edge": {"shift_eV": 0.074, "weight_kept_percent": 98, "on_the_dopant_percent": 1.2}, "valence_edge": {"shift_eV": 0.191, "weight_kept_percent": 93, "on_the_dopant_percent": 7.7}, "next_valleys": [{"band": "conduction", "at": "L", "from_the_edge_when_undoped_eV": 0.398, "change_eV": 0.0}], "free_holes": {"with_the_dopant": {"fermi_level_below_the_valence_edge_eV": 0.223, "fermi_level_below_the_conduction_edge_eV": 2.389, "optical_mass_in_electron_masses": 0.53, "unscreened_plasma_energy_eV": 1.7}, "undoped_in_a_uniform_background": {"gap_change_eV": -0.01, "fermi_level_below_the_valence_edge_eV": 0.26, "absorption_edge's_rise_eV": 0.44, "optical_mass_in_electron_masses": 0.527, "unscreened_plasma_energy_eV": 1.71}, "undoped_with_rigid_bands": {"fermi_level_below_the_valence_edge_eV": 0.255, "absorption_edge's_rise_eV": 0.445, "optical_mass_in_electron_masses": 0.527, "unscreened_plasma_energy_eV": 1.71, "states_at_the_fermi_level_per_eV_cm3": 6.8e+21}}, "band_at_the_fermi_surface": {"slope_over_the_undoped_band's": 1.0, "at_each_pair_of_k_points": [0.99, 1.0, 1.0, 0.99], "with_only_the_seven_nearest_put_down_to_the_array": 0.98, "with_the_array's_own_slowing": 0.91, "weight_kept_percent": 76, "on_the_dopant_percent": 11.0, "mostly_in_its_shell": "d", "on_the_replaced_atom_when_undoped_percent": 0.9}, "scattering_potential_for_holes_eV_ang3": 110.0}, "r²SCAN, a meta-GGA": {"k_mesh": "6×6×6, shifted off Γ", "spin": "It was started with a moment, and lost it.", "outcome": "Each dopant gives 1 free hole to the host's valence band, or 1.1×10²¹ cm⁻³.", "undoped_gap_eV": 1.86, "gap_change_eV": -0.132, "conduction_edge": {"shift_eV": 0.08, "weight_kept_percent": 99, "on_the_dopant_percent": 1.4}, "valence_edge": {"shift_eV": 0.211, "weight_kept_percent": 88, "on_the_dopant_percent": 13.0, "split_between": [{"shift_eV": -0.612, "weight_percent": 10}, {"shift_eV": 0.212, "weight_percent": 88}]}, "next_valleys": [{"band": "conduction", "at": "L", "from_the_edge_when_undoped_eV": 0.355, "change_eV": -0.002}], "free_holes": {"with_the_dopant": {"fermi_level_below_the_valence_edge_eV": 0.2, "fermi_level_below_the_conduction_edge_eV": 1.929, "absorption_edge's_rise_eV": 0.255, "optical_mass_in_electron_masses": 0.57, "unscreened_plasma_energy_eV": 1.64}, "undoped_in_a_uniform_background": {"gap_change_eV": 0.02, "fermi_level_below_the_valence_edge_eV": 0.25, "absorption_edge's_rise_eV": 0.457, "optical_mass_in_electron_masses": 0.541, "unscreened_plasma_energy_eV": 1.68}, "undoped_with_rigid_bands": {"fermi_level_below_the_valence_edge_eV": 0.252, "absorption_edge's_rise_eV": 0.438, "optical_mass_in_electron_masses": 0.536, "unscreened_plasma_energy_eV": 1.69, "states_at_the_fermi_level_per_eV_cm3": 7e+21}, "rigid_bands'_change_with_spin_orbit_coupling": {"fermi_level's_depth_eV": 0.173, "optical_mass_percent": 22}}, "band_at_the_fermi_surface": {"slope_over_the_undoped_band's": 0.94, "at_each_pair_of_k_points": [0.94, 0.94, 0.94, 0.94], "with_only_the_seven_nearest_put_down_to_the_array": 0.93, "with_the_array's_own_slowing": 0.83, "weight_kept_percent": 67, "on_the_dopant_percent": 19.0, "mostly_in_its_shell": "d", "on_the_replaced_atom_when_undoped_percent": 1.1}, "scattering_potential_for_holes_eV_ang3": 130.0, "dopant's_own_levels": [{"shell": "d", "lies": "in the valence band", "mean_eV": -0.65, "range_eV": [-0.87, -0.33], "filled_percent": 100, "on_the_dopant_percent": 34}], "energies_looked_at_eV": [-1.2, 4.8], "notes": ["The mass with the dopant is rough, and may change much with the cell, since the band keeps only 67% of its weight at the sampled k-points."]}, "TASK, a meta-GGA made for band gaps": {"k_mesh": "6×6×6, shifted off Γ", "spin": "It was started with a moment, and lost it.", "outcome": "Each dopant gives 1 free hole to the host's valence band, or 1.1×10²¹ cm⁻³.", "undoped_gap_eV": 2.618, "gap_change_eV": -0.16, "conduction_edge": {"shift_eV": 0.092, "weight_kept_percent": 98, "on_the_dopant_percent": 1.3}, "valence_edge": {"shift_eV": 0.252, "weight_kept_percent": 85, "on_the_dopant_percent": 16.0, "split_between": [{"shift_eV": -0.604, "weight_percent": 12}, {"shift_eV": 0.253, "weight_percent": 85}]}, "next_valleys": [{"band": "conduction", "at": "L", "from_the_edge_when_undoped_eV": 0.263, "change_eV": -0.007}], "free_holes": {"with_the_dopant": {"fermi_level_below_the_valence_edge_eV": 0.194, "fermi_level_below_the_conduction_edge_eV": 2.651, "optical_mass_in_electron_masses": 0.583, "unscreened_plasma_energy_eV": 1.62}, "undoped_in_a_uniform_background": {"gap_change_eV": 0.024, "fermi_level_below_the_valence_edge_eV": 0.257, "absorption_edge's_rise_eV": 0.453, "optical_mass_in_electron_masses": 0.536, "unscreened_plasma_energy_eV": 1.69}, "undoped_with_rigid_bands": {"fermi_level_below_the_valence_edge_eV": 0.258, "absorption_edge's_rise_eV": 0.43, "optical_mass_in_electron_masses": 0.532, "unscreened_plasma_energy_eV": 1.7, "states_at_the_fermi_level_per_eV_cm3": 6.8e+21}}, "band_at_the_fermi_surface": {"slope_over_the_undoped_band's": 0.91, "at_each_pair_of_k_points": [0.91, 0.92, 0.91, 0.91], "with_only_the_seven_nearest_put_down_to_the_array": 0.89, "with_the_array's_own_slowing": 0.79, "weight_kept_percent": 63, "on_the_dopant_percent": 23.0, "mostly_in_its_shell": "d", "on_the_replaced_atom_when_undoped_percent": 1.1}, "scattering_potential_for_holes_eV_ang3": 150.0, "dopant's_own_levels": [{"shell": "d", "lies": "in the valence band", "mean_eV": -0.57, "range_eV": [-0.87, -0.25], "filled_percent": 99, "on_the_dopant_percent": 36}], "energies_looked_at_eV": [-1.3, 5.7], "notes": ["The mass with the dopant is rough, and may change much with the cell, since the band keeps only 63% of its weight at the sampled k-points."]}, "LAK, a meta-GGA made for gaps and bonding": {"k_mesh": "6×6×6, shifted off Γ", "spin": "It was started with a moment, and lost it.", "outcome": "Each dopant gives 1 free hole to the host's valence band, or 1.1×10²¹ cm⁻³.", "undoped_gap_eV": 2.134, "gap_change_eV": -0.153, "conduction_edge": {"shift_eV": 0.074, "weight_kept_percent": 98, "on_the_dopant_percent": 1.3}, "valence_edge": {"shift_eV": 0.227, "weight_kept_percent": 87, "on_the_dopant_percent": 15.0, "split_between": [{"shift_eV": -0.6, "weight_percent": 11}, {"shift_eV": 0.227, "weight_percent": 87}]}, "next_valleys": [{"band": "conduction", "at": "L", "from_the_edge_when_undoped_eV": 0.256, "change_eV": 0.003}], "free_holes": {"with_the_dopant": {"fermi_level_below_the_valence_edge_eV": 0.197, "fermi_level_below_the_conduction_edge_eV": 2.178, "absorption_edge's_rise_eV": 0.229, "optical_mass_in_electron_masses": 0.58, "unscreened_plasma_energy_eV": 1.63}, "undoped_in_a_uniform_background": {"gap_change_eV": 0.005, "fermi_level_below_the_valence_edge_eV": 0.251, "absorption_edge's_rise_eV": 0.44, "optical_mass_in_electron_masses": 0.546, "unscreened_plasma_energy_eV": 1.68}, "undoped_with_rigid_bands": {"fermi_level_below_the_valence_edge_eV": 0.252, "absorption_edge's_rise_eV": 0.437, "optical_mass_in_electron_masses": 0.542, "unscreened_plasma_energy_eV": 1.68, "states_at_the_fermi_level_per_eV_cm3": 7e+21}}, "band_at_the_fermi_surface": {"slope_over_the_undoped_band's": 0.93, "at_each_pair_of_k_points": [0.93, 0.94, 0.93, 0.93], "with_only_the_seven_nearest_put_down_to_the_array": 0.92, "with_the_array's_own_slowing": 0.82, "weight_kept_percent": 66, "on_the_dopant_percent": 20.0, "mostly_in_its_shell": "d", "on_the_replaced_atom_when_undoped_percent": 1.2}, "scattering_potential_for_holes_eV_ang3": 130.0, "dopant's_own_levels": [{"shell": "d", "lies": "in the valence band", "mean_eV": -0.61, "range_eV": [-0.86, -0.33], "filled_percent": 100, "on_the_dopant_percent": 35}], "energies_looked_at_eV": [-1.2, 4.8], "notes": ["The mass with the dopant is rough, and may change much with the cell, since the band keeps only 66% of its weight at the sampled k-points."]}}, "run_times": ["PBEsol relaxation of a doped cell in VASP, 6 runs (64 atoms): 323 to 572 s each on 16 vCPUs (AMD EPYC, Intel Xeon).", "r²SCAN relaxation of a doped cell in VASP, 2 runs (64 atoms): 1,679 to 7,455 s each on 32 vCPUs (AMD EPYC).", "r²SCAN relaxation of a doped cell in VASP, 2 runs (32 atoms): 597 to 1,033 s each on 16 vCPUs (AMD EPYC, Intel Xeon).", "r²SCAN bands of the doped cell in VASP, 2 runs (32 atoms): 502 to 1,907 s each on 32 vCPUs (AMD EPYC, Intel Xeon).", "r²SCAN stress of the doped cell in VASP (32 atoms): 2,530 s on 32 vCPUs (AMD EPYC).", "r²SCAN stress of the undoped cell in VASP (32 atoms): 953 s on 16 vCPUs (AMD EPYC).", "r²SCAN bands of the undoped cell in VASP (32 atoms): 492 s on 32 vCPUs (AMD EPYC).", "r²SCAN bands of the undoped cell with carriers in a uniform background in VASP (32 atoms): 574 s on 32 vCPUs (AMD EPYC).", "TASK bands of the doped cell in VASP (32 atoms): 1,487 s on 32 vCPUs (AMD EPYC).", "TASK bands of the undoped cell in VASP (32 atoms): 635 s on 32 vCPUs (AMD EPYC).", "TASK bands of the undoped cell with carriers in a uniform background in VASP (32 atoms): 654 s on 32 vCPUs (AMD EPYC).", "LAK bands of the doped cell in VASP (32 atoms): 1,302 s on 32 vCPUs (AMD EPYC).", "LAK bands of the undoped cell in VASP (32 atoms): 545 s on 32 vCPUs (AMD EPYC).", "LAK bands of the undoped cell with carriers in a uniform background in VASP (32 atoms): 516 s on 32 vCPUs (Intel Xeon).", "HSE06 bands of the doped cell in VASP (32 atoms): 2,714 s on 32 vCPUs (AMD EPYC).", "HSE06 bands of the undoped cell in VASP (32 atoms): 2,771 s on 32 vCPUs (Intel Xeon).", "HSE06 bands of the undoped cell with carriers in a uniform background in VASP (32 atoms): 2,860 s on 32 vCPUs (AMD EPYC)."]}